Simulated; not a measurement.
{"series": "Ions by the loss of NMe2 from MMe(NMe2)2, in the gas", "what_changes": "the central atom, M", "about": "These values are gathered from the members' own records, and the series may have further members that aren't given here. A pair of members is compared in the methods that have both. The methods disagree on it if two put it in opposite orders, each by more than any stated margin, and it's otherwise too close to tell if one is within that margin. Signs are counted likewise. A percentage is null where the mean size is within the margin. Agreement between methods doesn't show that they're right.", "quantities": [{"quantity": "the threshold at 0 K of dissociative attachment, with the electron on what is lost, in eV", "methods_and_checks": ["A threshold is the least energy that an electron has to bring for the parts at rest, with no barrier or resonance calculated, and a negative one means that the step gives out energy. Single points in PySCF, in a triple-zeta basis with diffuse functions (quadruple zeta for CCSD(T)), on ωB97X-D3(BJ) structures, with a shared spin–orbit shift and, unless the value is vertical, zero-point energy. A member may never have been made. Each ion has the lowest form that any start reached. Other isomers weren't searched for, and may lie lower. Thresholds of attachment aren't checked against measurements."], "members": [{"member": "e⁻ + HfMe(NMe2)2 → HfMe(NMe2) + NMe2⁻", "ωB97M-V": 3.31, "PBE0-D3(BJ)": 3.51, "r²SCAN-D4": 3.53, "B2GP-PLYP-D3(BJ)": 3.45}, {"member": "e⁻ + BMe(NMe2)2 → BMe(NMe2) + NMe2⁻", "ωB97M-V": 4.24, "PBE0-D3(BJ)": 4.05, "r²SCAN-D4": 3.84, "B2GP-PLYP-D3(BJ)": 4.13, "CCSD(T)": 4.17}, {"member": "e⁻ + AlMe(NMe2)2 → AlMe(NMe2) + NMe2⁻", "ωB97M-V": 3.54, "PBE0-D3(BJ)": 3.29, "r²SCAN-D4": 3.19, "B2GP-PLYP-D3(BJ)": 3.45, "CCSD(T)": 3.47}, {"member": "e⁻ + GaMe(NMe2)2 → GaMe(NMe2) + NMe2⁻", "ωB97M-V": 2.73, "PBE0-D3(BJ)": 2.64, "r²SCAN-D4": 2.51, "B2GP-PLYP-D3(BJ)": 2.78}, {"member": "e⁻ + InMe(NMe2)2 → InMe(NMe2) + NMe2⁻", "ωB97M-V": 2.03, "PBE0-D3(BJ)": 1.92, "r²SCAN-D4": 1.76, "B2GP-PLYP-D3(BJ)": 2.03}, {"member": "e⁻ + SiMe(NMe2)2 → SiMe(NMe2) + NMe2⁻", "ωB97M-V": 1.63, "PBE0-D3(BJ)": 1.88, "r²SCAN-D4": 1.86, "B2GP-PLYP-D3(BJ)": 1.8, "CCSD(T)": 1.71}, {"member": "e⁻ + SnMe(NMe2)2 → SnMe(NMe2) + NMe2⁻", "ωB97M-V": 0.54, "PBE0-D3(BJ)": 0.62, "r²SCAN-D4": 0.62, "B2GP-PLYP-D3(BJ)": 0.55}], "agreement": {"margin": 0.05, "all methods": {"on_each_member's_sign": {"agree": 7, "disagree": 0}, "on_each_pair's_order": {"agree": 19, "disagree": 2}}, "PBE0-D3(BJ) against ωB97M-V": {"on_each_member's_sign": {"agree": 7, "disagree": 0}, "on_each_pair's_order": {"agree": 19, "disagree": 1, "too_close_to_tell": 1}, "mean_difference": -0.0157, "mean_absolute_difference_as_percent_of_the_mean_size": 6.5, "mean_absolute_difference_in_changes_between_members_as_percent_of_their_mean_size": 15.2}, "r²SCAN-D4 against ωB97M-V": {"on_each_member's_sign": {"agree": 7, "disagree": 0}, "on_each_pair's_order": {"agree": 19, "disagree": 2}, "mean_difference": -0.101, "mean_absolute_difference_as_percent_of_the_mean_size": 9.8, "mean_absolute_difference_in_changes_between_members_as_percent_of_their_mean_size": 20.9}, "B2GP-PLYP-D3(BJ) against ωB97M-V": {"on_each_member's_sign": {"agree": 7, "disagree": 0}, "on_each_pair's_order": {"agree": 20, "disagree": 0, "too_close_to_tell": 1}, "mean_difference": 0.0243, "mean_absolute_difference_as_percent_of_the_mean_size": 3.2, "mean_absolute_difference_in_changes_between_members_as_percent_of_their_mean_size": 8.3}, "CCSD(T) against ωB97M-V": {"on_each_member's_sign": {"agree": 3, "disagree": 0}, "on_each_pair's_order": {"agree": 3, "disagree": 0}, "mean_difference": -0.02, "mean_absolute_difference_as_percent_of_the_mean_size": 2.3, "mean_absolute_difference_in_changes_between_members_as_percent_of_their_mean_size": 5.7}}}, {"quantity": "the threshold at 0 K of dissociative ionisation, in eV", "methods_and_checks": ["A threshold is the least energy that an electron has to bring for the parts at rest, with no barrier or resonance calculated, and a negative one means that the step gives out energy. Single points in PySCF, in a triple-zeta basis with diffuse functions (quadruple zeta for CCSD(T)), on ωB97X-D3(BJ) structures, with a shared spin–orbit shift and, unless the value is vertical, zero-point energy. A member may never have been made. Each ion has the lowest form that any start reached. Other isomers weren't searched for, and may lie lower. The check that follows covers only the members that are marked as within it. On 16 measured thresholds of dissociative ionisation (of halomethanes, three hydrides and three carbonyls), ωB97M-V is off by a mean of 0.25 eV (2.1%), which passes the limit of 3% that was set beforehand, as do its trends."], "members": [{"member": "e⁻ + HfMe(NMe2)2 → HfMe(NMe2)⁺ + NMe2 + 2 e⁻", "ωB97M-V": 9.97, "PBE0-D3(BJ)": 9.83, "r²SCAN-D4": 9.83, "B2GP-PLYP-D3(BJ)": 9.97}, {"member": "e⁻ + BMe(NMe2)2 → BMe(NMe2)⁺ + NMe2 + 2 e⁻", "ωB97M-V": 10.24, "PBE0-D3(BJ)": 10.19, "r²SCAN-D4": 10.04, "B2GP-PLYP-D3(BJ)": 10.2, "CCSD(T)": 10.38}, {"member": "e⁻ + AlMe(NMe2)2 → AlMe(NMe2)⁺ + NMe2 + 2 e⁻", "ωB97M-V": 10.12, "PBE0-D3(BJ)": 10.01, "r²SCAN-D4": 9.98, "B2GP-PLYP-D3(BJ)": 10.11, "CCSD(T)": 10.25}, {"member": "e⁻ + GaMe(NMe2)2 → GaMe(NMe2)⁺ + NMe2 + 2 e⁻", "ωB97M-V": 9.27, "PBE0-D3(BJ)": 9.14, "r²SCAN-D4": 9.11, "B2GP-PLYP-D3(BJ)": 9.29}, {"member": "e⁻ + InMe(NMe2)2 → InMe(NMe2)⁺ + NMe2 + 2 e⁻", "ωB97M-V": 8.6, "PBE0-D3(BJ)": 8.42, "r²SCAN-D4": 8.35, "B2GP-PLYP-D3(BJ)": 8.56}, {"member": "e⁻ + SnMe(NMe2)2 → SnMe(NMe2)⁺ + NMe2 + 2 e⁻", "ωB97M-V": 8.51, "PBE0-D3(BJ)": 8.37, "r²SCAN-D4": 8.35, "B2GP-PLYP-D3(BJ)": 8.53}], "agreement": {"margin": 0.05, "all methods": {"on_each_member's_sign": {"agree": 6, "disagree": 0}, "on_each_pair's_order": {"agree": 14, "disagree": 0, "too_close_to_tell": 1}}, "PBE0-D3(BJ) against ωB97M-V": {"on_each_member's_sign": {"agree": 6, "disagree": 0}, "on_each_pair's_order": {"agree": 14, "disagree": 0, "too_close_to_tell": 1}, "mean_difference": -0.125, "mean_absolute_difference_as_percent_of_the_mean_size": 1.3, "mean_absolute_difference_in_changes_between_members_as_percent_of_their_mean_size": 5.4}, "r²SCAN-D4 against ωB97M-V": {"on_each_member's_sign": {"agree": 6, "disagree": 0}, "on_each_pair's_order": {"agree": 14, "disagree": 0, "too_close_to_tell": 1}, "mean_difference": -0.175, "mean_absolute_difference_as_percent_of_the_mean_size": 1.9, "mean_absolute_difference_in_changes_between_members_as_percent_of_their_mean_size": 5.2}, "B2GP-PLYP-D3(BJ) against ωB97M-V": {"on_each_member's_sign": {"agree": 6, "disagree": 0}, "on_each_pair's_order": {"agree": 14, "disagree": 0, "too_close_to_tell": 1}, "mean_difference": -0.00833, "mean_absolute_difference_as_percent_of_the_mean_size": 0.2, "mean_absolute_difference_in_changes_between_members_as_percent_of_their_mean_size": 3.5}, "CCSD(T) against ωB97M-V": {"on_each_member's_sign": {"agree": 2, "disagree": 0}, "on_each_pair's_order": {"agree": 1, "disagree": 0}, "mean_difference": 0.135, "mean_absolute_difference_as_percent_of_the_mean_size": 1.3, "mean_absolute_difference_in_changes_between_members_as_percent_of_their_mean_size": 8.3}}}, {"quantity": "the threshold at 0 K of dissociative attachment, with the electron on what remains, in eV", "methods_and_checks": ["A threshold is the least energy that an electron has to bring for the parts at rest, with no barrier or resonance calculated, and a negative one means that the step gives out energy. Single points in PySCF, in a triple-zeta basis with diffuse functions (quadruple zeta for CCSD(T)), on ωB97X-D3(BJ) structures, with a shared spin–orbit shift and, unless the value is vertical, zero-point energy. A member may never have been made. Each ion has the lowest form that any start reached. Other isomers weren't searched for, and may lie lower. Thresholds of attachment aren't checked against measurements."], "members": [{"member": "e⁻ + HfMe(NMe2)2 → HfMe(NMe2)⁻ + NMe2", "ωB97M-V": 3.68, "PBE0-D3(BJ)": 3.64, "r²SCAN-D4": 3.65, "B2GP-PLYP-D3(BJ)": 3.8}, {"member": "e⁻ + BMe(NMe2)2 → BMe(NMe2)⁻ + NMe2", "ωB97M-V": 4.78, "PBE0-D3(BJ)": 4.7, "r²SCAN-D4": 4.52, "B2GP-PLYP-D3(BJ)": 4.79, "CCSD(T)": 4.69}, {"member": "e⁻ + AlMe(NMe2)2 → AlMe(NMe2)⁻ + NMe2", "ωB97M-V": 2.93, "PBE0-D3(BJ)": 2.79, "r²SCAN-D4": 2.75, "B2GP-PLYP-D3(BJ)": 3.01, "CCSD(T)": 2.91}, {"member": "e⁻ + GaMe(NMe2)2 → GaMe(NMe2)⁻ + NMe2", "ωB97M-V": 1.91, "PBE0-D3(BJ)": 1.86, "r²SCAN-D4": 1.73, "B2GP-PLYP-D3(BJ)": 2.05}, {"member": "e⁻ + InMe(NMe2)2 → InMe(NMe2)⁻ + NMe2", "ωB97M-V": 0.88, "PBE0-D3(BJ)": 0.78, "r²SCAN-D4": 0.61, "B2GP-PLYP-D3(BJ)": 0.9}, {"member": "e⁻ + SnMe(NMe2)2 → SnMe(NMe2)⁻ + NMe2", "ωB97M-V": 0.57, "PBE0-D3(BJ)": 0.53, "r²SCAN-D4": 0.48, "B2GP-PLYP-D3(BJ)": 0.63}], "agreement": {"margin": 0.05, "all methods": {"on_each_member's_sign": {"agree": 6, "disagree": 0}, "on_each_pair's_order": {"agree": 15, "disagree": 0}}, "PBE0-D3(BJ) against ωB97M-V": {"on_each_member's_sign": {"agree": 6, "disagree": 0}, "on_each_pair's_order": {"agree": 15, "disagree": 0}, "mean_difference": -0.075, "mean_absolute_difference_as_percent_of_the_mean_size": 3.1, "mean_absolute_difference_in_changes_between_members_as_percent_of_their_mean_size": 2.3}, "r²SCAN-D4 against ωB97M-V": {"on_each_member's_sign": {"agree": 6, "disagree": 0}, "on_each_pair's_order": {"agree": 15, "disagree": 0}, "mean_difference": -0.168, "mean_absolute_difference_as_percent_of_the_mean_size": 6.8, "mean_absolute_difference_in_changes_between_members_as_percent_of_their_mean_size": 5.6}, "B2GP-PLYP-D3(BJ) against ωB97M-V": {"on_each_member's_sign": {"agree": 6, "disagree": 0}, "on_each_pair's_order": {"agree": 15, "disagree": 0}, "mean_difference": 0.0717, "mean_absolute_difference_as_percent_of_the_mean_size": 2.9, "mean_absolute_difference_in_changes_between_members_as_percent_of_their_mean_size": 3.2}, "CCSD(T) against ωB97M-V": {"on_each_member's_sign": {"agree": 2, "disagree": 0}, "on_each_pair's_order": {"agree": 1, "disagree": 0}, "mean_difference": -0.055, "mean_absolute_difference_as_percent_of_the_mean_size": 1.4, "mean_absolute_difference_in_changes_between_members_as_percent_of_their_mean_size": 3.8}}}]}